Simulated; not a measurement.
{"material": "amorphous Ta₅₇Nb₂₅Ti₁₈ oxide", "family": "optical oxide films and glasses", "design": {"base": "Ta", "second": "Nb", "second_percent": 25, "third": "Ti", "third_percent": 18, "fourth": null, "fourth_percent": 0}, "nominal_atomic_percent": {"Nb": 7.33, "O": 70.67, "Ta": 16.72, "Ti": 5.28}, "method": "One cell of this glass, which learned potentials quenched from the melt and DFT then relaxed. One cell's values scatter about the glass's. Springs kept the hot anions from pairing. So fast a quench leaves more disorder than a real glass has, and the composition may really crystallise or unmix. VASP then calculated the cells in r²SCAN+rVV10 at one k-point, without spin. A cell counts as relaxed if no force is over 0.15 eV/Å. A learned potential proposes how the ions follow a strain or a field, and directions in which it slides are pinned. That can leave one cell's modulus a fifth too high. The moduli are Voigt's averages, an upper bound. Neighbours are counted within 1.32 times the cation's usual distance to its three nearest anions, and their means are over the cations. The mean bond length averages each kind of bond's median. The formation energy is from the elements' crystals and molecules, whose runs had their own cutoff and k-meshes, with no correction. The electrons' responses are plain r²SCAN's. The spectrum is of independent electrons on a finer mesh, with the empty bands raised by HSE06's shift. Tauc's line is fitted where α is 30,000 to 200,000 per cm, and no gap is given where it ends well below the cells' lowest transitions. The index is at 633 nm, from ε∞ in a finite field, with that spectrum's dispersion.", "check_against_measurements": {"summary": "Against measurements on dense films and bulk glasses of oxides and oxynitrides, this method's mean error, and its root-mean-square error in a change, were: density 1% low and 5% (45 cases); Young's modulus 18% low and 21% (29 cases); index 1% high and 3% (34 cases); dielectric constant κ 3% low and 37% (76 cases); Tauc gap 13% low and 23% (31 cases, and 1 with no value). Over amorphous materials of all sorts, they were 1% high and 2% for 50 bond lengths, and 1% high and 13% for 53 coordination numbers. No formation energy or thermal conductivity was compared.", "properties": {"density": {"bar": "met", "least_change_taken_as_resolved": "12%"}, "Young's modulus": {"bar": "missed, with an error in a change of 21% (23% among films), against a bar of 11% and 64% for predicting no change", "least_change_taken_as_resolved": "26%"}, "refractive index": {"bar": "missed, with an error in a change of 4.1% among films, against a bar of 3.5% and 19% for predicting no change", "least_change_taken_as_resolved": "7%"}, "dielectric constant κ": {"bar": "missed, with an error in a change of 37% (45% among films), against a bar of 15% and 90% for predicting no change", "least_change_taken_as_resolved": "57%"}, "Tauc gap": {"bar": "missed, with an error in a change of 23%, against a bar of 9% and 39% for predicting no change", "least_change_taken_as_resolved": "26%"}, "mean bond length": {"bar": "missed, with an error in a change of 2.7% among films, against a bar of 2% and 22% for predicting no change", "least_change_taken_as_resolved": "4%"}, "mean coordination number": {"bar": "missed, with an error in a change of 13% (15% among films), against a bar of 10% and 69% for predicting no change", "least_change_taken_as_resolved": "17%"}}}, "atoms_in_the_cell": {"Nb": 7, "O": 70, "Ta": 17, "Ti": 5}, "density_g_per_cm3": 5.607, "youngs_modulus_gpa": 74.221, "mean_coordination": 5.138, "mean_bond_length_angstrom": 1.921, "formation_energy_ev_per_atom": -3.005, "bulk_modulus_gpa": 53.673, "shear_modulus_gpa": 29.232, "failures": [], "structure_from_the_learned_potential": {"cubic_cell_side_angstrom": 11.428, "positions_angstrom": {"Nb": [[4.249, 11.297, 6.931], [5.793, 4.941, 8.752], [0.562, 11.345, 7.823], [1.719, 0.747, 11.11], [0.216, 4.701, 2.826], [5.21, 10.114, 11.282], [8.33, 1.838, 6.214]], "O": [[6.112, 10.628, 3.261], [9.667, 2.737, 5.336], [6.397, 9.202, 9.702], [4.474, 1.846, 2.945], [10.139, 3.806, 9.762], [10.6, 9.955, 8.209], [4.697, 2.651, 0.209], [4.34, 10.977, 1.328], [9.695, 10.441, 10.841], [11.256, 6.962, 7.533], [10.886, 11.302, 3.538], [1.093, 10.855, 9.762], [2.162, 1.876, 1.362], [4.56, 0.381, 5.22], [2.976, 4.683, 0.432], [4.969, 1.031, 8.104], [8.441, 2.245, 7.964], [0.576, 6.033, 1.616], [2.163, 5.497, 6.5], [3.723, 9.396, 10.404], [7.175, 5.455, 2.212], [6.006, 0.31, 10.629], [1.336, 5.111, 9.646], [8.639, 11.42, 5.881], [1.443, 2.871, 5.714], [0.798, 2.277, 10.487], [3.234, 6.642, 8.681], [9.205, 2.184, 1.618], [7.718, 4.877, 8.735], [0.122, 8.408, 0.063], [8.079, 11.052, 1.462], [8.61, 1.52, 10.494], [2.085, 7.248, 3.306], [9.351, 7.798, 9.515], [4.016, 3.101, 5.27], [2.436, 11.275, 7.337], [0.249, 2.706, 3.262], [2.292, 3.051, 8.236], [3.308, 0.996, 10.252], [6.125, 9.012, 0.949], [1.43, 8.461, 8.967], [9.821, 4.605, 2.32], [4.837, 4.272, 2.666], [0.01, 11.165, 6.054], [11.385, 5.176, 4.605], [11.419, 1.571, 8.137], [1.885, 10.449, 0.628], [6.704, 7.842, 3.305], [11.3, 0.627, 0.974], [2.312, 8.254, 6.241], [6.662, 2.295, 5.637], [2.282, 0.303, 3.412], [8.685, 8.387, 1.198], [10.262, 8.774, 5.813], [4.633, 4.278, 7.498], [7.826, 3.925, 0.003], [7.124, 2.805, 3.024], [11.178, 4.133, 7.366], [5.116, 9.591, 7.1], [4.546, 6.92, 4.708], [6.21, 3.029, 9.42], [5.909, 6.77, 8.008], [8.803, 9.61, 3.718], [4.324, 6.673, 2.008], [3.683, 9.569, 3.891], [4.842, 5.381, 10.242], [8.066, 8.528, 7.268], [2.221, 4.453, 2.716], [6.158, 4.889, 4.647], [2.494, 7.243, 11.422]], "Ta": [[5.699, 6.232, 3.221], [1.778, 7.118, 7.587], [6.371, 8.53, 8.032], [0.734, 1.0, 2.699], [3.624, 3.216, 1.602], [1.805, 9.059, 10.741], [9.31, 0.665, 0.564], [7.387, 9.415, 2.466], [8.153, 3.867, 1.854], [0.507, 3.516, 9.061], [5.599, 3.173, 4.195], [4.283, 11.264, 3.239], [8.346, 3.308, 9.7], [9.963, 10.409, 4.962], [9.746, 8.663, 11.154], [9.966, 8.321, 7.702], [2.91, 3.793, 6.629]], "Ti": [[11.282, 3.652, 5.671], [5.08, 1.696, 10.038], [2.959, 5.805, 10.34], [2.497, 6.23, 1.828], [3.15, 7.985, 4.551]]}}, "structure_relaxed_by_dft": {"cubic_cell_side_angstrom": 11.463, "positions_angstrom": {"Nb": [[4.253, 11.351, 6.949], [5.802, 4.987, 8.809], [0.568, 11.365, 7.852], [1.733, 0.724, 11.148], [0.211, 4.691, 2.853], [5.235, 10.179, 11.303], [8.374, 1.844, 6.231]], "O": [[6.116, 10.658, 3.24], [9.716, 2.76, 5.37], [6.463, 9.308, 9.761], [4.484, 1.861, 2.96], [10.161, 3.784, 9.783], [10.638, 9.97, 8.237], [4.666, 2.661, 0.194], [4.359, 11.053, 1.308], [9.739, 10.458, 10.878], [11.347, 7.016, 7.571], [10.932, 11.319, 3.543], [1.084, 10.885, 9.815], [2.177, 1.854, 1.359], [4.552, 0.35, 5.212], [3.0, 4.713, 0.472], [4.961, 1.08, 8.105], [8.45, 2.255, 7.986], [0.578, 5.976, 1.574], [2.195, 5.544, 6.524], [3.749, 9.423, 10.455], [7.171, 5.446, 2.189], [6.017, 0.356, 10.647], [1.339, 5.053, 9.777], [8.704, 0.002, 5.913], [1.444, 2.91, 5.717], [0.792, 2.233, 10.517], [3.199, 6.638, 8.734], [9.241, 2.178, 1.612], [7.732, 4.904, 8.794], [0.132, 8.422, 0.014], [8.093, 11.078, 1.444], [8.624, 1.506, 10.526], [2.041, 7.226, 3.32], [9.377, 7.841, 9.53], [4.048, 3.108, 5.328], [2.445, 11.301, 7.382], [0.248, 2.71, 3.229], [2.29, 3.062, 8.255], [3.319, 0.968, 10.278], [6.12, 9.067, 0.954], [1.536, 8.586, 8.92], [9.839, 4.617, 2.39], [4.83, 4.279, 2.683], [0.013, 11.192, 6.087], [11.437, 5.191, 4.628], [11.457, 1.565, 8.172], [1.899, 10.451, 0.632], [6.716, 7.847, 3.271], [11.343, 0.613, 0.971], [2.386, 8.314, 6.204], [6.703, 2.275, 5.626], [2.295, 0.306, 3.412], [8.714, 8.434, 1.211], [10.319, 8.799, 5.829], [4.624, 4.313, 7.571], [7.874, 3.917, 0.009], [7.143, 2.811, 3.028], [11.234, 4.181, 7.427], [5.143, 9.672, 7.158], [4.554, 6.921, 4.706], [6.225, 3.057, 9.474], [5.918, 6.844, 8.149], [8.784, 9.671, 3.762], [4.309, 6.686, 2.012], [3.672, 9.574, 3.799], [4.847, 5.389, 10.309], [8.09, 8.6, 7.296], [2.219, 4.447, 2.733], [6.165, 4.884, 4.636], [2.488, 7.267, 11.454]], "Ta": [[5.701, 6.227, 3.207], [1.816, 7.197, 7.567], [6.405, 8.607, 8.097], [0.738, 0.993, 2.695], [3.619, 3.22, 1.617], [1.823, 9.08, 10.757], [9.341, 0.652, 0.553], [7.405, 9.438, 2.46], [8.188, 3.865, 1.865], [0.503, 3.499, 9.11], [5.609, 3.152, 4.201], [4.288, 11.292, 3.231], [8.353, 3.304, 9.723], [10.006, 10.439, 4.972], [9.776, 8.675, 11.183], [9.993, 8.345, 7.714], [2.919, 3.824, 6.658]], "Ti": [[11.32, 3.701, 5.734], [5.076, 1.723, 10.048], [2.96, 5.809, 10.387], [2.47, 6.239, 1.823], [3.165, 7.994, 4.502]]}}, "run_times": ["melt and quench on the learned potential PET-MAD-S 1.6 (with VASP's single points, to correct its pressure), 6 runs (99 to 102 atoms): 5,279 to 7,673 s each on 4 vCPUs (AMD EPYC, Intel Xeon).", "r²SCAN+rVV10 relaxation in VASP, 6 runs (99 to 102 atoms): 661 to 2,854 s each on 16 vCPUs (AMD EPYC, Intel Xeon).", "r²SCAN response to a field in VASP, 4 runs (99 to 102 atoms): 1,541 to 3,565 s each on 16 vCPUs (AMD EPYC, Intel Xeon).", "r²SCAN response to a field in VASP (again, by damped steps, as the Born charges had missed their sum rule), 2 runs (99 atoms): 5,149 to 5,760 s each on 16 vCPUs (AMD EPYC).", "r²SCAN+rVV10 force constants in VASP, 4 runs (99 to 102 atoms): 841 to 1,214 s each on 16 vCPUs (AMD EPYC, Intel Xeon).", "r²SCAN+rVV10 elastic constants in VASP, 6 runs (99 to 102 atoms): 1,514 to 1,908 s each on 16 vCPUs (AMD EPYC).", "HSE06 levels in VASP, 4 runs (99 to 102 atoms): 277 to 630 s each on 16 vCPUs (AMD EPYC, Intel Xeon).", "r²SCAN optical spectrum in VASP, 4 runs (99 to 102 atoms): 942 to 1,025 s each on 16 vCPUs (AMD EPYC)."]}